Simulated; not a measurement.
{"formula": "PdAsO4", "space_group": "Pnc2", "property": "orbital make-up of the electronic states", "method": {"name": "r²SCAN, with Löwdin's projections of the states", "program": "our DFT code", "known_error": "In our tests on 61 crystals, our DFT code and VASP agreed within 0.05 eV on a centre and 1 point on a share nine times in ten, but another choice of orbitals often changes a share by 10 to 60% of itself, and typically moves a centre by 0.1 eV, or by 0.3 for an early metal's d and 0.7 for a metal's p."}, "notes": ["Our DFT code projects the states on free atoms' orbitals, made orthogonal by Löwdin's method, and our own script averages over energy, so counts and shares are approximate.", "A shell's centre is the mean energy of the middle 80% of its filled states, over all its element's atoms, and its marks are the means around their 10% and 90% points. Its count includes its share of the bonds, so a formally empty shell has one too.", "What a shell has below the lowest energy that is counted, as in the 2s bands of N, O and F, is left out, so its count can be short.", "Energies are from the valence-band top, and states are counted down to −12 eV, or −17 for As 4s. A shell may have gaps between its marks, so its centre is a mean and needn't be a level. Weight in a distant band can pull a mark far out, and the centre too.", "The shares of the highest filled and the lowest empty state are means over any states that are degenerate with them. Those within 0.3 eV can differ, since a flatter band nearby can outweigh that state.", "The rest of the states lies in shells that aren't named, such as most elements' outer s, or in no orbital, as between the atoms. Most metals' empty p shells aren't projected on, so their neighbours' counts and shares take in part of that weight.", "The remaining notes are on the crystal's structure and ground state.", "r²SCAN can choose the wrong magnetic order, or give one to a crystal that really has none."], "caution": "The crystal's structure or ground state is in some doubt; see the notes after the results.", "values": {"filled_shells": {"Pd 4d": {"electrons_per_atom": 8.1, "centre_eV": -3.77, "lower_mark_eV": -7.1, "upper_mark_eV": -1.2}, "As 4s": {"electrons_per_atom": 0.7, "centre_eV": -11.26, "lower_mark_eV": -13.0, "upper_mark_eV": -5.9}, "As 4p": {"electrons_per_atom": 1.2, "centre_eV": -7.4, "lower_mark_eV": -9.4, "upper_mark_eV": -4.0}, "O 2p": {"electrons_per_atom": 4.8, "centre_eV": -4.55, "lower_mark_eV": -8.1, "upper_mark_eV": -1.6}}, "shares_within_0.3_eV_of_the_valence_band_top_percent": {"O 2p": 46, "Pd 4d": 44, "As 4p": 2, "As 4s": 1, "the rest": 7}, "shares_within_0.3_eV_of_the_conduction_band_bottom_percent": {"Pd 4d": 49, "O 2p": 34, "As 4s": 3, "As 4p": 2, "the rest": 12}, "shares_of_the_highest_filled_state_percent": {"O 2p": 49, "Pd 4d": 43, "As 4p": 2, "the rest": 6}, "shares_of_the_lowest_empty_state_percent": {"Pd 4d": 48, "O 2p": 33, "As 4s": 4, "As 4p": 2, "the rest": 12}}, "structure": {"cell": {"a": 5.223, "b": 4.351, "c": 5.316}, "sites": [["Pd", "2a", 0, 0, 0], ["As", "2b", 0.5, 0, 0.2957], ["O", "4c", 0.2001, 0.2152, 0.26], ["O", "4c", 0.3594, 0.7493, 0.5354]], "relaxed_in": "r²SCAN", "starting_structure": "a calculated one from the Alexandria database"}, "ground_state": {"method": "r²SCAN", "program": "our DFT code", "energy_above_hull_meV_per_atom": 105, "magnetic_order": "antiferromagnetic"}, "notes_on_the_results": {"notes": ["The remaining notes are on the crystal's structure and ground state.", "Without a U, the gap in r²SCAN of a compound with moments on an open d shell can be several times too narrow."]}, "run_times": {"this_property": ["Our DFT code, r²SCAN single point with density of states (24 atoms, 126 k-points, 858-point k-mesh for the density of states, spin-polarised): 2.8 min on 16 vCPUs (Intel Xeon)."]}}